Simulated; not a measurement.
{"formula": "Mg3ZnGa3Ge2", "space_group": "P-62m", "property": "orbital make-up of the electronic states", "method": {"name": "r²SCAN, with Löwdin's projections of the states", "program": "our DFT code", "known_error": "In our tests on 61 crystals, our DFT code and VASP agreed within 0.05 eV on a centre and 1 point on a share nine times in ten, but another choice of orbitals often changes a share by 10 to 60% of itself, and typically moves a centre by 0.1 eV, or by 0.3 for an early metal's d and 0.7 for a metal's p."}, "notes": ["Our DFT code projects the states on free atoms' orbitals, made orthogonal by Löwdin's method, and our own script averages over energy, so counts and shares are approximate.", "A shell's centre is the mean energy of the middle 80% of its filled states, over all its element's atoms, and its marks are the means around their 10% and 90% points. Its count includes its share of the bonds, so a formally empty shell has one too.", "In our tests against measurement (in arXiv:1505.05245 and arXiv:2007.11150), r²SCAN put the d states of Zn and Cd 1.6 to 3.2 eV too high.", "Energies are from the Fermi level, and states are counted down to −17 eV. A shell may have gaps between its marks, so its centre is a mean and needn't be a level. Weight in a distant band can pull a mark far out, and the centre too.", "Densities of states are of both spins, and are converged to about 5%, except beside narrow peaks and in dips. Those at the Fermi level are averaged over about 0.1 eV, so beside a steep edge they take in its tail.", "The rest of the states lies in shells that aren't named, such as most elements' outer s, or in no orbital, as between the atoms. Most metals' empty p shells aren't projected on, so their neighbours' counts and shares take in part of that weight."], "structure": {"cell": {"a": 6.813, "c": 4.054}, "sites": [["Mg", "3f", 0.4097, 0, 0], ["Zn", "1a", 0, 0, 0], ["Ga", "3g", 0.7519, 0, 0.5], ["Ge", "2d", "1/3", "2/3", 0.5]], "relaxed_in": "r²SCAN", "starting_structure": "a calculated one from the Alexandria database"}, "values": {"filled_shells": {"Zn 3d": {"electrons_per_atom": 9.9, "centre_eV": -8.04, "lower_mark_eV": -8.2, "upper_mark_eV": -7.9}, "Ga 4s": {"electrons_per_atom": 1.4, "centre_eV": -6.46, "lower_mark_eV": -10.7, "upper_mark_eV": -1.4}, "Ga 4p": {"electrons_per_atom": 2.6, "centre_eV": -4.18, "lower_mark_eV": -9.4, "upper_mark_eV": -1.0}, "Ge 4s": {"electrons_per_atom": 1.5, "centre_eV": -8.87, "lower_mark_eV": -11.2, "upper_mark_eV": -3.4}, "Ge 4p": {"electrons_per_atom": 3.5, "centre_eV": -3.39, "lower_mark_eV": -7.1, "upper_mark_eV": -0.9}}, "states_at_the_fermi_level_per_eV_per_atom": 0.29, "mean_states_per_eV_per_atom_in_ranges_from_the_fermi_level": {"−1.5 to 0 eV": 0.28, "−0.3 to 0 eV": 0.26, "0 to 0.3 eV": 0.3, "0 to 1.5 eV": 0.32}, "shares_at_the_fermi_level_percent": {"Ga 4p": 30, "Ge 4p": 26, "Ga 4s": 15, "Ge 4s": 5, "Zn 3d": 1, "the rest": 23}, "states_at_the_fermi_level_per_eV_per_atom_of_its_element": {"Zn 3d": 0.017, "Ga 4s": 0.14, "Ga 4p": 0.26, "Ge 4s": 0.069, "Ge 4p": 0.34}}, "ground_state": {"method": "r²SCAN", "program": "our DFT code", "energy_above_hull_meV_per_atom": 80, "magnetic_order": "none"}, "notes_on_the_results": {"notes": ["Within 1.5 eV of the Fermi level the density of states, per eV and atom and averaged over about 0.1 eV, is highest (0.39) at +1.15 eV. Within 1.5 eV of the Fermi level it is lowest (0.24) at −0.40 eV."]}, "run_times": {"this_property": ["Our DFT code, r²SCAN single point with density of states (9 atoms, 324 k-points, 1,936-point k-mesh for the density of states): 42 s on 4 vCPUs (AMD EPYC)."]}}